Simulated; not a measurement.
{"formula": "TiNi9Sn2", "space_group": "P4/mmm", "property": "optical response and colour of a metal", "method": {"name": "r²SCAN", "program": "dft", "known_error": "In our tests on 21 metals, its reflectance near 633 nm missed the measured one by 4 percentage points in the median, but by 19 to 28 in copper, TiN and AuAl₂, and in an earlier test by 38 in VN."}, "notes": ["The spectrum is that of independent particles, without local fields or spin–orbit coupling. The free electrons' damping isn't calculated, but taken as 0.1 eV. The transitions between bands are smeared by 0.1 eV, and their lifetimes, which would smooth peaks and dips, are left out.", "A reflectance is a flat surface's at normal incidence, and the colour is that of its mirror reflection in daylight. They and ε are means over polarisations. The film is free-standing and has that mean ε, and the sunlight is AM1.5G. The sphere is far smaller than the wavelength, and a value for a range is a mean over photon energy.", "The lowest plasmon is taken as the first energy at which ε₁ rises through zero with an ε₂ under 2, or under 5 if that zero is sharp. The strongest peak of energy loss can lie far higher. Over 8 eV ε₁ often grazes zero, so the plasmon can be many eV wide, and another zero could have counted. Its energy hasn't been tested against measurement."], "values": {"unscreened_plasma_energy_of_free_electrons_eV": 2.26, "least_unscreened_plasma_energy_over_polarisations_eV": 2.08, "polarisation_of_plasmon_and_onset": "across c", "lowest_plasmon_eV": 15.88, "interband_onset_eV": null, "reflectance_percent": {"450 nm": 56, "550 nm": 62, "633 nm": 64, "650 nm": 65}, "permittivity_at_633_nm": {"ε1": -8.6, "ε2": 26}, "interband_ε2": {"0.5 eV": 39, "0.75 eV": 65, "1 eV": 68, "1.25 eV": 65, "1.5 eV": 50, "2 eV": 25, "3 eV": 14, "5 eV": 6.8}, "plasmonic_quality_−ε1/ε2_at_633_nm": 0.33, "colour_CIELAB": {"L*": 83, "a*": 0, "b*": 6, "C*": 6}, "sunlight_absorbed_by_an_opaque_piece_percent": 35, "daylight_through_a_10_nm_film_percent": 20, "width_of_hyperbolic_range_eV": 0.0, "absorption_of_a_small_sphere_in_water_um2_per_um3": {"400 to 700 nm": 15, "700 to 1350 nm": 2.7}, "mean_interband_ε2_from_800_to_2500_nm": 61}, "structure": {"cell": {"a": 3.66, "c": 10.883}, "sites": [["Ti", "1a", 0, 0, 0], ["Ni", "1c", 0.5, 0.5, 0], ["Ni", "2e", 0, 0.5, 0.5], ["Ni", "2h", 0.5, 0.5, 0.3308], ["Ni", "4i", 0, 0.5, 0.1576], ["Sn", "2g", 0, 0, 0.3291]], "relaxed_in": "r²SCAN", "starting_structure": "a calculated one from the Alexandria database"}, "ground_state": {"method": "r²SCAN", "program": "dft", "energy_above_hull_meV_per_atom": 4, "magnetic_order": "none"}, "notes_on_the_results": {"notes": ["The free electrons' plasma energy is 2.26 eV (2.3 across c and 2.1 along c). The plasmon is given for light polarised across c, where the crystal conducts best. That polarisation's ε₁ first rises through zero at 0.24 eV, but with an ε₂ of 52 that is too damped to count as a plasmon. The lowest zero that is sharp, or has little loss, is the plasmon at 15.88 eV.", "Up to 8 eV, the mean ε₂ of the transitions between bands has a local peak of 68 at 1.0 eV. For light polarised across c, the ε₂ of the transitions between bands is already over 1 at 0.3 eV, the lowest energy that is looked at, so no onset is given. A clear window, in which it stays under 1 just above the plasmon, is looked for only where the plasmon lies under 5 eV.", "At 633 nm, depending on the polarisation, it reflects 67% across c and 59% along c, a contrast of 8 points.", "Between 0.5 and 5 eV, a small sphere of it in water absorbs with its most prominent peak at 4.89 eV, where its cross-section for each volume is 73 μm² per μm³ and ε is −1.8 + 5.8i. The sphere's plasmon needs ε₁ near −3.5 and a small ε₂.", "From 5.03 eV to 5.12 eV, ε₁ is negative for one polarisation and positive for another. But to count as hyperbolic it has to be larger in size than ε₂ in both, and no such range is 0.05 eV wide. Within that stretch it comes nearest at 5.08 eV, where ε is −0.64 + 7.4i across c and 0.23 + 7.6i along c."]}, "run_times": {"this_property": ["r²SCAN single point with independent-particle optics (12 atoms, 392 k-points, 201 bands, k·p interpolation between the k-points): 3.8 min on 4 vCPUs (AMD EPYC)."]}}